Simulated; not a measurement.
{"formula": "C4H10BN3", "space_group": "P2_1/c", "property": "orbital make-up of the electronic states", "method": {"name": "r²SCAN+rVV10, with Löwdin's projections of the states", "program": "our DFT code", "known_error": "In our tests on 61 crystals, our DFT code and VASP agreed within 0.05 eV on a centre and 1 point on a share nine times in ten, but another choice of orbitals often changes a share by 10 to 60% of itself, and typically moves a centre by 0.1 eV, or by 0.3 for an early metal's d and 0.7 for a metal's p."}, "notes": ["Our DFT code projects the states on free atoms' orbitals, made orthogonal by Löwdin's method, and our own script averages over energy, so counts and shares are approximate.", "A shell's centre is the mean energy of the middle 80% of its filled states, over all its element's atoms, and its marks are the means around their 10% and 90% points. Its count includes its share of the bonds, so a formally empty shell has one too.", "What a shell has below the lowest energy that is counted, as in the 2s bands of N, O and F, is left out, so its count can be short.", "Energies are from the valence-band top, and states are counted down to −12 eV. A shell may have gaps between its marks, so its centre is a mean and needn't be a level. Weight in a distant band can pull a mark far out, and the centre too.", "The shares of the highest filled and the lowest empty state are means over any states that are degenerate with them. Those within 0.3 eV can differ, since a flatter band nearby can outweigh that state.", "The rest of the states lies in shells that aren't named, such as most elements' outer s, or in no orbital, as between the atoms.", "The remaining notes are on the crystal's structure and ground state.", "In a crystal of molecules, the gap in r²SCAN+rVV10 was typically 35 to 45% narrower than by G₀W₀ in our tests."], "values": {"filled_shells": {"C 2p": {"electrons_per_atom": 2.8, "centre_eV": -4.81, "lower_mark_eV": -8.6, "upper_mark_eV": -1.4}, "H 1s": {"electrons_per_atom": 0.8, "centre_eV": -3.83, "lower_mark_eV": -8.0, "upper_mark_eV": -0.6}, "B 2p": {"electrons_per_atom": 2.7, "centre_eV": -1.36, "lower_mark_eV": -3.2, "upper_mark_eV": -0.3}, "N 2p": {"electrons_per_atom": 3.1, "centre_eV": -4.51, "lower_mark_eV": -9.7, "upper_mark_eV": -0.9}}, "shares_within_0.3_eV_of_the_valence_band_top_percent": {"N 2p": 29, "H 1s": 28, "C 2p": 23, "B 2p": 19, "the rest": 1}, "shares_within_0.3_eV_of_the_conduction_band_bottom_percent": {"C 2p": 42, "N 2p": 41, "H 1s": 10, "the rest": 7}, "shares_of_the_highest_filled_state_percent": {"N 2p": 32, "C 2p": 26, "H 1s": 23, "B 2p": 17, "the rest": 1}, "shares_of_the_lowest_empty_state_percent": {"N 2p": 41, "C 2p": 40, "H 1s": 10, "B 2p": 1, "the rest": 8}}, "structure": {"cell": {"a": 11.248, "b": 4.449, "c": 12.396, "beta": 102.13}, "sites": [["C", "4e", 0.0591, 0.2228, 0.1187], ["C", "4e", 0.2443, 0.1578, 0.8767], ["C", "4e", 0.2444, 0.5118, 0.2095], ["C", "4e", 0.4141, 0.6918, 0.3591], ["H", "4e", 0.0296, 0.6947, 0.8723], ["H", "4e", 0.06, -0.0219, 0.1178], ["H", "4e", 0.0813, 0.1904, 0.5435], ["H", "4e", 0.2087, 0.6562, 0.0257], ["H", "4e", 0.2724, 0.1911, 0.9646], ["H", "4e", 0.3072, 0.5614, 0.6346], ["H", "4e", 0.3805, 0.5571, 0.0991], ["H", "4e", 0.4117, 0.6025, 0.8113], ["H", "4e", 0.4174, 0.7464, 0.4453], ["H", "4e", 0.4941, 0.5613, 0.3514], ["B", "4e", 0.2856, 0.6759, 0.11], ["N", "4e", 0.1499, 0.2169, 0.3137], ["N", "4e", 0.1512, 0.1738, 0.711], ["N", "4e", 0.3037, 0.5228, 0.317]], "relaxed_in": "r²SCAN+rVV10", "starting_structure": "a measured one from the Crystallography Open Database"}, "ground_state": {"method": "r²SCAN+rVV10", "program": "our DFT code", "energy_above_hull_meV_per_atom": 319, "magnetic_order": "none"}, "notes_on_the_results": {"notes": ["The remaining notes are on the crystal's structure and ground state.", "Its volume ends 9% smaller than in the measured structure from which it began. The calculation leaves out thermal and zero-point expansion."]}, "run_times": {"this_property": ["Our DFT code, r²SCAN+rVV10 single point with density of states (72 atoms, 54 k-points, 325-point k-mesh for the density of states): 87 s on 16 vCPUs (AMD EPYC)."]}}